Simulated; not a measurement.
{"what": "The least recoil energy that knocks Y off a surface, as in sputtering and in the ion step of plasma atomic layer etching", "surface": "bare bixbyite Y₂O₃(111)", "kick": "It's given to the Y atom, 25° from the outward normal, towards one azimuth that was drawn at random from those with no atom straight ahead.", "series": "Other records change the material, its ending, the modifier, its coverage, the kicked atoms or the angle.", "method": "Born–Oppenheimer molecular dynamics in plane-wave PAW DFT, with r²SCAN in VASP, a cutoff of 400 eV and no dipole correction. It has Γ alone, Gaussian smearing of 0.08 eV, whose free energy it follows, and the PAW files O and Y_sv.", "search": "The kicked atoms are given one common velocity, and the rest start still, at 0 K. Velocity Verlet moves them on VASP's forces, with no thermostat and a time step that keeps each move under about 0.1 Å. As bonds stretch, the electrons are solved again from spin-polarised starts, and a lower state is taken. A trial near the threshold then goes back to about where that state became the lower. The energy that it still gains is added to the outward motion of the kicked atoms and their ligands. A trial ends once the leading atom has turned back, or has come clear, with whatever it carries, by 2.5 Å more than the covalent radii's sum and at least 4 Å, or by 0.8 Å less once it's over the whole slab and pulled by under 0.2 eV/Å. One that does neither in 1.6 ps or 700 steps, or that nears the slab's next image, counts as not leaving. One that is clear counts as leaving if it has energy to spare. That is its kinetic energy along the normal, less the binding that remains and the numerical drift of the total energy, of which a hot molecule, or one with atoms that weren't kicked, is charged only its rise's share. The binding comes from the slab and the fragment calculated apart, each neutral and as it stands. Kicks are tried until one that takes it off and one that doesn't lie within 6%. That assumes that a stronger kick never does less, which can fail where the atom runs into others or can take them with it. Where that seemed likely, a weaker kick was tried too.", "limits": "This is one site and one direction, and counts only the first flight. What leaves is taken to be neutral, and the electrons stay in their lowest state that was found. Their total spin is free to change, which a real flight may be too quick for, and would then cost more. There are no vibrations, which would spread the threshold, and no spin–orbit coupling, which would lower it for a heavy open-shell atom. It isn't the ion energy at which sputtering begins, since an ion passes on only part of its energy, and that has to be turned outwards.", "check_against_measurements": "Three thresholds in r²SCAN were checked against electron-beam damage. A threshold's largest part is the energy to free an atom, which was checked by 24 elements' cohesive energies, without zero-point or spin–orbit terms. In r²SCAN those are a mean of 0.36 eV (6%) off, and the differences between elements 0.51 eV (25%), of which 94% have the right sign. The three thresholds meet the marks that were set beforehand, and those differences miss theirs, of 20%. Neither check has a surface of this sort, so it's unchecked.", "slab": "Y₄₈O₇₂, over 194 Å². The slab was cut from the bulk crystal, with 3 trilayers, of which the lowest is held. Its back is bare and relaxed. Its lattice is r²SCAN+rVV10's, from our DFT code. Its free atoms were relaxed in r²SCAN in VASP, to a largest force of 0.04 eV/Å.", "threshold_in_r²SCAN": {"eV": 24.1, "between_eV": [23.48, 24.77], "found": "as the middle of those two kicks, to within 2.7%", "the_Y_leaves_just_above_it_as": "YO₂"}, "the_kicked_atoms": {"about": "In r²SCAN, before the kick. Bonds are judged by distance, up to 1.25 times the covalent radii's sum, but none is counted between a compound's cations, and only one for an H on a non-metal. Bader's charges scatter by about 0.1 e between like atoms.", "kicked_mass_Da": 88.9, "depth_of_the_Y_under_the_highest_atom_Å": 0.82, "bonds_to_the_rest_Å": {"Y–O": [2.18, 2.21, 2.24, 2.24, 2.4]}, "Bader_charges_e": {"the_kicked_Y": 2.18, "mean_of_the_atoms_that_hold_it": {"O": -1.46}}, "the_slab's_gap_on_these_k_points_eV": 3.63}, "frozen_removal_energy": {"about": "The energy to take the kicked atoms far away with every atom frozen, theirs and the slab's, as single points on the r²SCAN structure. The slab and the free atoms are each neutral, and each the lowest that a few starting spins led to. The other methods start from r²SCAN's electronic states, and only rVV10 has long-range dispersion. Nothing relaxes, so it's more than a desorption energy.", "eV": {"r²SCAN": 18.94, "r²SCAN+rVV10": 19.21, "PBEsol": 19.15, "RPBE": 17.2, "HSE06": 18.86}, "the_methods": "agree that it costs energy", "spread_eV": 2.01, "spread_%_of_r²SCAN's": 10.6, "moments_in_r²SCAN_μB": {"free Y": 1, "the slab that is left": 3.0}}, "trials_in_r²SCAN": [{"kick_eV": 23.48, "outcome": "the Y turned back", "after_fs": 384, "steps_calculated": 186, "highest_rise_Å": 6.72, "gained_by_changes_of_spin_state_eV": 0.01, "drift_of_the_total_energy_%_of_the_kick": 1.7}, {"kick_eV": 24.77, "outcome": "YO₂ leaves", "after_fs": 237, "steps_calculated": 135, "highest_rise_Å": 7.27, "kinetic_energy_along_the_normal_eV": 1.98, "binding_that_remains_eV": 0.62, "spare_eV": 1.09, "gained_by_changes_of_spin_state_eV": 0.03, "drift_of_the_total_energy_%_of_the_kick": 1.8}, {"kick_eV": 29.59, "outcome": "YO₂ leaves", "after_fs": 148, "steps_calculated": 98, "highest_rise_Å": 6.43, "kinetic_energy_along_the_normal_eV": 6.65, "binding_that_remains_eV": 0.54, "spare_eV": 5.82, "gained_by_changes_of_spin_state_eV": 0.02, "drift_of_the_total_energy_%_of_the_kick": 1.4}], "the_slowest_flight_that_left": {"about": "In r²SCAN, after the kick of 24.77 eV. The rise, the kinetic energy and the pull are along the normal, for the centre of mass of the kicked atoms with any ligands that hung on them, less any that have broken away. Their moment is that within the PAW spheres, which hold only part of it.", "columns": ["fs", "rise_Å", "kinetic_energy_eV", "the_cell's_potential_energy_eV", "pull_back_eV_per_Å", "moment_μB"], "rows": [[8.68, 0.57, 19.2, 1.65, 2.9, 0.0], [16.47, 1.06, 17.66, 3.7, 3.38, 0.0], [24.73, 1.56, 15.6, 5.56, 4.99, 0.0], [33.66, 2.06, 12.72, 7.26, 6.55, 0.0], [43.66, 2.54, 9.32, 9.09, 7.15, 0.0], [56.05, 3.05, 6.28, 11.0, 3.68, 0.0], [70.53, 3.57, 6.09, 11.81, -0.33, 0.0], [84.03, 4.04, 4.83, 13.26, 5.01, 0.0], [100.9, 4.51, 2.56, 14.02, 3.26, 0.0], [123.89, 5.06, 3.37, 15.33, -2.17, 0.0], [141.14, 5.52, 2.82, 16.19, 3.15, 0.0], [164.77, 6.03, 2.02, 16.82, -0.55, 0.0], [188.21, 6.52, 1.73, 17.76, 2.15, 0.04], [217.38, 7.0, 1.05, 17.92, 1.07, 0.01]], "hardest_pull_eV_per_Å": 7.19, "at_a_rise_of_Å": 2.46, "as_YO₂_comes_clear": {"angle_from_the_normal_deg": 48, "kinetic_energy_of_its_sideways_motion_eV": 2.38, "kinetic_energy_of_its_rotation_and_vibration_eV": 0.88, "kinetic_energy_of_the_slab_eV": 2.2, "largest_move_of_an_atom_of_the_slab_Å": 1.05}}, "least_energy_of_a_particle_that_could_give_the_kick": {"about": "By the kinematics of one elastic head-on collision, from the r²SCAN threshold. They hold only for one direct hit from behind the atom, as by an electron that has crossed a thin foil, and aren't thresholds for a plasma's ions.", "an_ion_eV": {"He": 146.0, "Ne": 40.0, "Ar": 28.2, "Kr": 24.1, "Xe": 25.1}, "an_electron_keV": 612.0}, "tests_of_the_method": {"The frozen removal energy in r²SCAN on a shifted 2×2 mesh": {"eV": 18.94, "difference_eV": 0.01, "difference_%": 0.0}}, "structure": {"about": "In Å, with atoms counted from 0.", "cell": [[14.966, 0.0, 0.0], [-7.483, 12.961, 0.0], [0.0, 0.0, 22.0]], "symbols": ["O", "O", "O", "O", "O", "O", "O", "O", "O", "O", "O", "O", "Y", "Y", "Y", "Y", "Y", "Y", "Y", "Y", "Y", "Y", "Y", "Y", "Y", "Y", "Y", "Y", "O", "O", "O", "O", "O", "O", "O", "O", "O", "O", "O", "O", "O", "O", "O", "O", "O", "O", "O", "O", "O", "O", "O", "O", "Y", "Y", "Y", "Y", "Y", "Y", "Y", "Y", "Y", "Y", "Y", "Y", "Y", "Y", "Y", "Y", "O", "O", "O", "O", "O", "O", "O", "O", "O", "O", "O", "O", "O", "O", "O", "O", "O", "O", "O", "O", "O", "O", "O", "O", "Y", "Y", "Y", "Y", "Y", "Y", "Y", "Y", "Y", "Y", "Y", "Y", "Y", "Y", "Y", "Y", "O", "O", "O", "O", "O", "O", "O", "O", "O", "O", "O", "O"], "positions": [[1.81, 9.658, 2.001], [-0.028, 6.558, 2.0], [-1.793, 9.699, 2.0], [3.585, 6.307, 2.317], [-3.818, 6.697, 2.316], [0.222, 12.912, 2.317], [2.027, 3.454, 2.459], [9.456, 9.473, 2.458], [10.955, 0.029, 2.457], [7.666, 6.412, 2.45], [9.199, 3.11, 2.449], [5.573, 3.434, 2.451], [3.394, 8.45, 2.894], [7.278, 2.026, 2.811], [-1.866, 5.791, 2.893], [5.596, 5.64, 2.811], [9.565, 5.29, 2.811], [-1.538, 11.675, 2.894], [7.582, 8.562, 3.041], [-0.003, 8.638, 2.75], [3.754, 2.286, 3.041], [11.103, 2.109, 3.04], [-3.504, 8.785, 3.039], [0.318, 2.337, 3.259], [1.874, 11.597, 3.039], [-5.621, 11.512, 3.259], [5.294, 12.068, 3.259], [1.62, 5.534, 3.039], [7.161, 10.858, 3.368], [13.301, 1.325, 3.368], [1.976, 0.774, 3.368], [5.379, 0.816, 3.641], [5.496, 7.889, 3.642], [11.563, 4.25, 3.64], [-3.515, 11.072, 3.805], [3.86, 10.464, 3.806], [-0.355, 4.382, 3.806], [-1.696, 7.598, 4.076], [-0.058, 10.624, 4.076], [1.743, 7.694, 4.076], [9.205, 5.402, 4.982], [7.555, 2.283, 4.982], [5.68, 5.271, 4.982], [10.995, 1.901, 5.219], [3.628, 2.483, 5.219], [7.816, 8.572, 5.22], [2.033, 12.133, 5.368], [2.005, 5.128, 5.368], [-4.048, 8.655, 5.368], [0.29, 2.111, 5.441], [-5.803, 11.648, 5.441], [5.503, 12.157, 5.441], [11.012, 4.162, 5.814], [7.169, 10.668, 5.843], [5.578, 1.338, 5.815], [13.134, 1.413, 5.843], [2.136, 0.875, 5.843], [5.85, 7.456, 5.815], [-0.001, 4.318, 6.032], [7.48, 4.319, 6.026], [3.738, 10.801, 6.032], [-3.746, 10.798, 6.032], [3.949, 4.475, 6.235], [0.305, 10.927, 6.207], [9.38, 7.298, 6.235], [1.824, 7.228, 6.207], [-2.139, 7.761, 6.206], [9.11, 1.183, 6.235], [-0.294, 6.528, 6.617], [-1.686, 9.946, 6.617], [1.97, 9.443, 6.617], [5.44, 9.464, 6.689], [-2.011, 3.513, 6.689], [-3.439, 12.941, 6.688], [3.96, 6.739, 6.828], [11.336, 6.156, 6.827], [7.143, 0.06, 6.828], [5.756, 3.234, 7.074], [7.403, 6.354, 7.074], [9.281, 3.368, 7.073], [1.692, 1.044, 7.973], [7.538, 10.968, 7.973], [13.211, 0.944, 7.973], [-3.971, 10.529, 8.257], [3.617, 11.131, 8.258], [0.344, 4.258, 8.258], [9.579, 7.82, 8.407], [9.463, 0.75, 8.407], [3.398, 4.386, 8.407], [0.315, 10.74, 8.702], [1.658, 7.312, 8.703], [-1.983, 7.864, 8.703], [-3.983, 12.813, 9.023], [-0.324, 6.303, 8.803], [5.602, 9.999, 9.023], [-1.866, 10.084, 8.802], [2.18, 9.529, 8.802], [-1.628, 3.105, 9.023], [7.379, 0.074, 9.008], [7.48, 12.959, 9.303], [11.206, 6.353, 9.008], [3.855, 6.528, 9.008], [11.564, 0.189, 9.164], [7.682, 6.608, 9.246], [1.861, 2.847, 9.164], [9.362, 2.999, 9.245], [5.396, 3.349, 9.246], [9.015, 9.92, 9.164], [7.294, 2.223, 9.613], [5.758, 5.527, 9.613], [9.388, 5.205, 9.612], [-2.036, 5.184, 9.605], [-1.978, 12.127, 9.605], [4.005, 8.606, 9.605], [11.372, 2.33, 9.75], [3.811, 1.942, 9.75], [7.256, 8.684, 9.75], [5.668, 11.942, 10.061], [0.021, 2.076, 10.06], [-5.698, 11.899, 10.061]], "held_atoms": [0, 1, 2, 3, 4, 5, 6, 7, 8, 9, 10, 11, 12, 13, 14, 15, 16, 17, 18, 19, 20, 21, 22, 23, 24, 25, 26, 27, 28, 29, 30, 31, 32, 33, 34, 35, 36, 37, 38, 39], "kicked_atoms": [103], "direction_of_the_kick": [-0.069, -0.417, 0.906], "moves_of_over_0.2_Å_by_the_end_of_the_trial_at_24.77_eV": {"O 40": [-0.05, -0.02, 0.2], "O 42": [-0.19, -0.07, 0.13], "Y 59": [-0.04, 0.03, 0.28], "Y 62": [0.05, -0.06, 0.22], "Y 64": [-0.11, -0.01, 0.36], "O 74": [-0.1, -0.05, 0.26], "O 77": [-0.28, -0.26, 0.34], "O 85": [0.21, -0.04, -0.03], "O 86": [0.46, 0.33, 0.06], "O 88": [0.28, 0.06, 1.01], "Y 100": [0.2, 0.18, 0.02], "Y 101": [-0.26, 0.16, 0.21], "Y 103": [-1.42, -4.96, 7.27], "Y 104": [0.07, 0.01, 0.21], "Y 105": [-0.02, -0.31, 0.08], "Y 106": [-0.09, -0.4, 0.73], "Y 107": [-0.07, -0.12, 0.28], "O 108": [-0.01, -0.09, 0.36], "O 109": [0.52, -3.23, 5.01], "O 110": [-1.26, -3.54, 7.86], "O 113": [-0.14, 0.07, 0.21], "O 115": [-0.05, -0.25, 0.34], "O 116": [-0.03, 0.4, 0.67]}}, "run_times": ["r²SCAN relaxation in VASP (120 atoms): 1,706 s on 32 vCPUs (AMD EPYC).", "single point in VASP (r²SCAN), 6 runs (117 to 120 atoms): 182 to 5,132 s each on 32 vCPUs (AMD EPYC, Intel Xeon).", "single points of a free atom or molecule in VASP, in several spin states (r²SCAN), 3 runs (1 to 3 atoms): 374 to 502 s each on 16 vCPUs (AMD EPYC).", "a leg of a r²SCAN trajectory in VASP, 30 runs (120 atoms): 4,579 to 8,040 s each on 32 vCPUs (AMD EPYC, Intel Xeon).", "single points in VASP (r²SCAN, r²SCAN+rVV10, PBEsol, RPBE), 2 runs (119 to 120 atoms): 375 to 1,691 s each on 32 vCPUs (AMD EPYC).", "single points of a free atom or molecule in VASP, in several spin states (r²SCAN, r²SCAN+rVV10, PBEsol, RPBE) (1 atoms): 525 s on 16 vCPUs (AMD EPYC).", "r²SCAN single point in VASP, with Bader's charges by critic2 (120 atoms): 306 s on 32 vCPUs (Intel Xeon).", "single points in VASP (r²SCAN, HSE06), 2 runs (119 to 120 atoms): 1,606 to 6,100 s each on 32 vCPUs (AMD EPYC, Intel Xeon).", "single points of a free atom or molecule in VASP, in several spin states (r²SCAN, HSE06) (1 atoms): 472 s on 16 vCPUs (AMD EPYC)."]}